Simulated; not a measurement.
{"formula": "K3SbS4", "space_group": "Cmc2_1", "property": "the electronic and static permittivities, Born charges and optical vibrations at Γ", "method": {"name": "the dielectric response, starting from the crystal as relaxed in HSE06+D3", "program": "our DFT code", "run_in": "HSE06+D3", "by_quantity": ["birefringence: HSE06+D3, of the electrons alone, at long wavelengths; in size", "refractive index: HSE06+D3, of the electrons alone, at long wavelengths"], "in_general": "Perturbation theory gives the electronic permittivity and, except in most magnets, the Born charges. Where it can't take the ground state's functional, another stands in. Harmonic vibrations give the ions' part. Against measurements, r²SCAN's electronic permittivity was typically 5% off (HSE06's 2%), at worst 31% high or 66% low, and the top frequency 3%. Across 120 crystals, r²SCAN's static permittivity was typically 4% off below 20, and 21% above. Our DFT code gives the electrons' response and force constants. A repeat uses VASP. Our own scripts take slopes where runs give only forces or Berry phases, impose symmetry and sum rules, find the modes, and apply Gonze and Lee's formulas.", "caveats": ["Our DFT code calculated the response to a field and the vibrations at Γ by perturbation theory in HSE06+D3, for the relaxed crystal. The force constants come from a coarser k-mesh than usual, and are corrected by the change that r²SCAN shows between the two. The field's k-mesh was a little too coarse. So the response is corrected by two thirds of the change that r²SCAN shows from that mesh to a converged one, since HSE06's electronic permittivity changed by about that share in our tests.", "Those differ slightly, which adds to the error of any difference between the runs, and can by itself fail a check."]}, "values": {"electronic_permittivity": 3.7, "static_permittivity": 6.7, "refractive_index": 1.924, "birefringence": 0.017, "lowest_optical_vibration_at_Γ_in_cm⁻¹": 26, "highest_vibration_at_Γ_without_the_longitudinal_shift_in_cm⁻¹": 394, "highest_vibration_at_Γ_with_the_longitudinal_shift_in_cm⁻¹": 405}, "structure": {"cell": {"a": 10.449, "b": 11.032, "c": 7.532}, "sites": [["K", "4a", 0, 0.2053, 0], ["K", "8b", 0.2252, 0.4722, 0.0089], ["Sb", "4a", 0, 0.2545, 0.5011], ["S", "4a", 0, 0.0682, 0.3527], ["S", "4a", 0, 0.4124, 0.2942], ["S", "8b", 0.1819, 0.269, 0.6793]], "relaxed_in": "HSE06+D3", "starting_structure": "a measured one from the Crystallography Open Database"}, "notes_on_the_results": {"notes": ["Our DFT code calculated the response to a field and the vibrations at Γ by perturbation theory in HSE06+D3, for the relaxed crystal. The force constants come from a coarser k-mesh than usual, and are corrected by the change that r²SCAN shows between the two. The field's k-mesh was a little too coarse. So the response is corrected by two thirds of the change that r²SCAN shows from that mesh to a converged one, since HSE06's electronic permittivity changed by about that share in our tests. Uncorrected, its mean is 3.68.", "Electronic permittivity ε∞, with the ions held: 3.73 along a, 3.67 along b and 3.70 along c, with a mean of 3.70. Well below the gap and above the vibrations, the mean gives a refractive index of 1.924, and the birefringence is 0.017.", "Born charges in e, as means over directions: K1 +1.18 (principal values +1.06, +1.11 and +1.37), K2 +1.18 (principal values +1.06, +1.09 and +1.39), Sb +2.88, S1 −1.65 (principal values −2.19, −1.42 and −1.33), S2 −1.63 (principal values −2.18, −1.36 and −1.35), S3 −1.57 (principal values −2.06, −1.36 and −1.30). For a shift and a field along c they are +1.37, +1.09, +2.89, −1.45, −1.83 and −1.58.", "Static permittivity, with the ions free and the cell held: 7.13 along a, 6.32 along b and 6.66 along c, with a mean of 6.70. Of the 3.00 that the ions add to the mean, 0.53 comes from the vibration at 73 cm⁻¹ (kinetic energy 81% K and 12% Sb), 0.44 from that at 208 cm⁻¹ (68% S and 25% K) and 0.39 from that at 209 cm⁻¹ (69% S and 26% K). The polar vibrations' mean frequency, weighted by what each adds and taken over inverse squares, is 113 cm⁻¹. That leaves out those under 54 cm⁻¹, which together add only 0.10.", "Optical vibrations at Γ, without the longitudinal shift, run from 26 to 394 cm⁻¹, and number 45. The lowest one's kinetic energy is 76% K and 22% S, and the highest one's 73% S and 26% Sb. With the field that a long polar wave brings, the highest frequency in any direction is 405 cm⁻¹."]}, "run_times": {"this_calculation": ["Our DFT code, HSE06+D3 DFPT Γ-point phonons with their ground state (16 atoms, 3×3×3 k-mesh): 12 min on 32 vCPUs (Intel Xeon).", "Our DFT code, r²SCAN DFPT Γ-point phonons with their ground state, 2 runs (16 atoms): 37 s (3×3×3 k-mesh) and 37 s (36 k-points) on 16 vCPUs (AMD EPYC).", "Our DFT code, HSE06 single point (16 atoms, 16 k-points): 24 s on 16 vCPUs (AMD EPYC).", "Our DFT code, HSE06 DFPT permittivity and Born charges with their ground state (16 atoms, 16 k-points): 20 min on 32 vCPUs (Intel Xeon).", "Our DFT code, r²SCAN DFPT permittivity and Born charges with their ground state (16 atoms, 16 k-points): 1.8 min on 16 vCPUs (Intel Xeon).", "Our DFT code, r²SCAN DFPT permittivity and Born charges with their ground state (16 atoms, 36 k-points, 36-point k-mesh for the density and further k-points of its own for the field's response): 15 s on 16 vCPUs (Intel Xeon).", "Together these used 18 vCPU-hours."]}}